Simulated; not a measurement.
{"formula": "Sr2ZrMoO6", "space_group": "P2_1/c", "property": "magnetic ground state among collinear orders", "method": {"name": "r²SCAN+U (U = 2.7 eV on Mo)", "program": "dft", "known_error": "On oxides and halides with a U in our tests, it told rightly whether a magnet has a net moment or is an antiferromagnet in 158 of 184, missed measured ordered moments by 0.3 μB on average, and gave an order to 10 of 11 that really have none. Its competing phases and elements may have used any of our builds. Put on one zero, their energies agreed within 0.13 meV per atom in nine of ten, but about one magnetic run in fifty ended in another state."}, "notes": ["The moments are spins alone, and a site's is that within a sphere whose radius is about 0.4 of its atom's shortest bond. That holds only a third to three quarters of a 4d or 5d ion's spin.", "The gap in r²SCAN+U may be too narrow, but a U on Mo or W can also open a gap in a crystal that is really a metal."], "caution": "Some of these results are doubtful; see the notes after them.", "values": {"magnetic_order": "antiferromagnetic", "kind_of_order_is_decided_in_this_method": true, "net_moment_μB_per_formula_unit": 0.0, "site_moments_μB": {"Mo": [1.08, -1.08]}, "list_of_orders": [{"order": "an order that has the ground state's share of opposed spins among its nearest pairs (spins opposed in half of the Mo–Mo pairs at 5.73 Å and all at 5.77 Å)", "energy_meV_per_magnetic_atom": -8.0}, {"order": "spins opposed in half of the Mo–Mo pairs at 5.73 Å and half at 5.77 Å", "energy_meV_per_magnetic_atom": -4.4}, {"order": "parallel spins", "energy_meV_per_magnetic_atom": 0}, {"order": "spins opposed in half of the Mo–Mo pairs at 5.73 Å and none at 5.77 Å", "energy_meV_per_magnetic_atom": 4.3}, {"order": "spins opposed in all of the Mo–Mo pairs at 5.73 Å and none at 5.77 Å", "energy_meV_per_magnetic_atom": 12.9}]}, "structure": {"cell": {"a": 5.769, "b": 5.763, "c": 9.897, "beta": 125.54}, "sites": [["Sr", "4e", 0.2432, 0.0235, 0.7498], ["Zr", "2a", 0, 0, 0], ["Mo", "2d", 0.5, 0, 0.5], ["O", "4e", 0.1847, 0.2245, 0.4633], ["O", "4e", 0.2477, 0.7294, 0.4656], ["O", "4e", 0.3216, 0.0115, 0.2553]], "relaxed_in": "r²SCAN+U (U = 2.7 eV on Mo)", "starting_structure": "a calculated one from the Alexandria database"}, "ground_state": {"method": "r²SCAN+U", "program": "dft", "energy_above_hull_meV_per_atom": 4}, "notes_on_the_results": {"notes": ["By their coarse meshes of k-points, the list's energies can be several meV off.", "Spins are opposed in half of the Mo–Mo pairs at 5.73 Å and in all at 5.77 Å. The spins form (110) layers 1.8 Å apart, two up and two down.", "This is the lowest state found from nine collinear starts and from another calculation's result. The list's distances and energies, per Mo, are from rougher runs with fewer k-points, on the structure relaxed from parallel spins. With the two compared states relaxed and with the full k-points, this state lies 10.5 meV per Mo below parallel spins. The list leaves out the state without moments, which lies at +1232.", "The electrons with a U may settle in several states, and this is the lowest that a search found in this cell.", "The search for the ground state also went on from the structure and moments of another calculation of this crystal, which had ended lower than its usual starts, and whose times aren't counted here."]}}